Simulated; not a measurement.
{"formula": "InSb3", "space_group": "P4/nmm", "property": "relaxed structure and formation energy", "method": {"name": "r²SCAN+rVV10", "program": "dft"}, "notes": ["A learned potential took the relaxation's first steps, and DFT finished it. No distortion of lower symmetry was looked for, except any that an order of spins or orbitals brings, so the crystal may be unstable against one.", "The values with spin–orbit coupling rest on a further run, with no atom moved. All the others leave it out.", "The hull is built from a list of measured and predicted phases of these elements, in the same method. Most of those were relaxed by a learned potential and then loosely by DFT, which in a few left the potential's cell as it was.", "The states at the Fermi level are averaged over about 0.1 eV.", "A label such as Sb1 counts that element's sites, in the structure's order.", "The formation energy is relative to fcc In and rhombohedral Sb."], "caution": "Some of these results are doubtful; see the notes after them.", "structure": {"origin_choice": 2, "cell": {"a": 6.008, "c": 6.507}, "sites": [["In", "2c", 0.25, 0.25, 0.212], ["Sb", "2c", 0.25, 0.25, 0.7622], ["Sb", "4f", 0.75, 0.25, 0.2829]], "relaxed_in": "r²SCAN+rVV10", "before_relaxation": {"source": "a calculated one from the Alexandria database", "space_group": "P4/nmm", "origin_choice": 2, "cell": {"a": 6.089, "c": 6.596}, "sites": [["In", "2c", 0.25, 0.25, 0.2076], ["Sb", "2c", 0.25, 0.25, 0.7567], ["Sb", "4f", 0.75, 0.25, 0.2826]]}}, "values": {"formation_energy_eV_per_atom": -0.03, "energy_above_hull_meV_per_atom": 71, "cohesive_energy_eV_per_atom": 2.79, "band_gap_eV": 0.0, "states_at_fermi_level_per_eV_per_atom": 0.24, "unenhanced_sommerfeld_coefficient_mJ_per_K2_per_mol_of_atoms": 0.56, "density_g_per_cm3": 6.79, "volume_Å3_per_atom": 29.36, "magnetic_order": "none", "formation_energy_with_spin_orbit_eV_per_atom": -0.029, "band_gap_with_spin_orbit_eV": 0.0, "states_at_fermi_level_with_spin_orbit_per_eV_per_atom": 0.23, "dimensions_of_bonding": 3, "is_polar": false, "nearest_neighbours_Å": {"Sb–Sb": 2.83, "In–Sb": 2.93}, "neighbours": {"In": "6 Sb (1 at 2.93, 4 at 3.04 and 1 at 3.58 Å) [octahedron, uneven bonds, angles 81 to 99°]", "Sb1": "2 In at 2.93 and 3.58 Å and 4 Sb at 3.02 Å", "Sb2": "3 Sb (1 at 2.83 and 2 at 3.02 Å) and 2 In at 3.04 Å"}, "lowest_mixture_of_other_formulas": [{"formula": "InSb", "space_group": "F-43m", "share_of_atoms": 0.5, "formation_energy_eV_per_atom": -0.201, "structure_is_from": "the Materials Project"}, {"formula": "Sb", "share_of_atoms": 0.5}], "energy_above_that_mixture_meV_per_atom": 71}, "notes_on_the_results": {"notes": ["Another structure of this formula, one built by analogy with a form of InP₃, in space group R-3m, lies 5 meV per atom above the crystal, which counts as a tie, and has nearly the same volume.", "No moments survive from a start with parallel spins.", "Its electrons could fill whole bands, but these overlap the next by at least 1.73 eV."], "on_the_method": {"known_error": "On compounds with a large volume per atom in our tests, it missed measured formation enthalpies by 0.06 eV per atom and volumes by 1.7% on average. Its competing phases and elements may have used any of our builds. Put on one zero, their energies agreed within 0.13 meV per atom in nine of ten, but about one magnetic run in fifty ended in another state."}}, "run_times": {"relaxation_and_ground_state": ["The learned potential PET-MAD, first guess at the structure, which DFT may not use (8 atoms): 11 s on 4 vCPUs (Intel Xeon).", "r²SCAN+rVV10 single point, 4 runs (8 atoms): from 7 s (150 k-points, light settings) to 15 s (360 k-points) on 4 vCPUs (AMD EPYC), summing to 48 s.", "r²SCAN+rVV10 relaxation (8 atoms, 150 k-points, 7 steps): 9 s on 16 vCPUs (AMD EPYC).", "r²SCAN+rVV10 single point with band energies (8 atoms, 192 k-points, bands at 100 k-points): 10 s on 16 vCPUs (AMD EPYC).", "r²SCAN+rVV10 single point with density of states (8 atoms, 5×5×5 k-mesh, 10×10×10 k-mesh for the density of states): 9 s on 16 vCPUs (AMD EPYC).", "r²SCAN+rVV10+SOC single point with density of states (8 atoms, 5×5×5 k-mesh, 10×10×10 k-mesh for the density of states): 26 s on 16 vCPUs (AMD EPYC).", "Together these used 18 vCPU-minutes."]}}